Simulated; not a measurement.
{"fragment": "cyclo[CH(O)CHCH2CH2CHCH]", "formula": "C6H8O", "face": "Ir(211)", "about": "Part of a network of reactions for the thermal atomic layer deposition of Ir on itself. The slab was cut from the crystal at rev-vdW-DF2's lattice (a = 3.859 Å), and is 8.5 Å thick, with its lowest 50% of atoms held. It has (111) terraces three atoms wide, between (100) steps. In rev-vdW-DF2's tests of this slab with Cl, CO and an adatom, a finer k-mesh than the energies' moved an energy of adsorption by up to 0.008 eV (0.4%), a wider cell (where the site was the same) by 0.009 eV (0.5%), and more held layers by 0.02 eV (1.2%), where the percentages are of those energies' mean size.", "method": "Plane-wave PAW DFT. rev-vdW-DF2 made the structures and vibrations, from starts that learned potentials proposed, and r²SCAN+rVV10, optB88-vdW and RPBE are single points on those structures. optB88-vdW is close kin to rev-vdW-DF2, so their agreement shows little, and RPBE has no dispersion, so it binds large fragments too weakly. A star marks what is adsorbed. Each fragment is alone in its cell on a clean face, where a film that grows is crowded and rough. Energies are electronic, with no zero-point energy unless they say so. The slab is Ir72, with its lowest 36 atoms held, in a cell of 1.09 nm² by 25 Å, with a dipole correction. Its k-mesh is 2×2 shifted for structures and 3×3 shifted for energies, which are extrapolated from a Gaussian smearing of 0.2 eV. Each energy had a search for lower electronic states. rev-vdW-DF2's also tested for a magnet, and the other methods have spin only where it found one. Free molecules and solids were relaxed in rev-vdW-DF2 too, in cells and meshes of their own, and each method has one cutoff for them and the slab. Atoms count as bonded within 1.22 times the sum of their covalent radii plus 0.1 Å, and hollows of different stacking aren't told apart. Wavenumbers are with the slab held still, so by the reduced mass the stretch of a bond to one of its atoms is too low, by up to about half where that atom is much the lighter.", "search": "The learned potential PET-MAD relaxed 112 starts, which were made by docking it at random sites. It then tried 96 changes to the lowest. Another learned potential relaxed 144 more starts. DFT relaxed 3 of the proposed structures.", "known_errors": ["Against 9 binding energies of H, O and small molecules on Ru, Rh and Ir, derived from measurements, the mean absolute error was 0.33 eV (29% of the mean size) in rev-vdW-DF2, 0.49 (43%) in r²SCAN+rVV10, 0.33 (29%) in optB88-vdW and 0.29 (25%) in RPBE. In rev-vdW-DF2, all of them were too strong. RPBE's error is mostly that of NH₃ and two alkanes, which it binds too weakly or not at all. In rev-vdW-DF2, 7 differences between them of over 0.2 eV (0.61 on average) were 25% off, and 100% had the right sign. So rev-vdW-DF2 missed our pass mark (0.2 eV and 25%, with differences under 50% off and 85% right in sign). Trends between faces are barely tested. No measured case had a halogen, a precursor or a large ligand, or was on Mo or a compound.", "A random 75 early fragments were searched again, about three times as hard and from another seed. In rev-vdW-DF2 that found a state over 0.1 eV lower (3% of a mean formation energy) in 6 of them, by at most 0.8 eV. The larger ones among them had had about 50 to 65 starts on PET-MAD, where later ones have 112."], "first_starts_that_became_something_else_on_PET-MAD": {"cyclo[C(O)CHCH2CH2CHCH]* + H*": 13, "[CH]1[CH][CH]2[O][CH]2[CH2][CH2]1*": 5, "cyclo[CCH(O)CHCHCH2CH2]* + H*": 3, "cyclo[CH(CHO)CH2CH2CHCH]*": 3, "others": 14}, "formation_energy_eV": {"reaction": "H2O(g) + 6 CH4(g) → cyclo[CH(O)CHCH2CH2CHCH]* + 9 H2(g)", "rev-vdW-DF2": 4.46, "r²SCAN+rVV10": 4.92, "optB88-vdW": 4.45, "RPBE": 6.92, "range": "2.47 eV, 48% of their mean size (0.47 eV without RPBE)", "signs": "agree"}, "in_rev-vdW-DF2": {"bonded": "O to 1 Ir; C to 1 Ir (×3)", "bonds_to_the_slab_Å": {"O1–Ir(s)": [2.0], "C4–Ir(s)": [2.15], "C6–Ir(s)": [2.18], "C14–Ir(s)": [2.1]}, "own_bonds_Å": {"O1–C2": 1.42, "C2–C4": 1.51, "C4–C6": 1.43, "C6–C8": 1.51, "C8–C11": 1.54, "C2–C14": 1.54, "C11–C14": 1.53}, "bader_charge_e": -0.49, "bader_charges_e": {"O1": -0.9, "C2": 0.52, "C4": -0.11, "C6": -0.09, "C8": 0.05, "C11": 0.04, "C14": -0.12}, "work_function_eV": {"clean": 5.53, "with_it": 4.84}, "d_band_centre_of_the_bonded_atoms_when_clean_eV": -2.03, "largest_move_of_a_slab_atom_Å": 0.1, "wavenumbers_cm-1": "92 102 127 207 213 339 378 428 457 469 487 538 650 713 789 821 843 876 893 940 949 991 1037 1051 1054 1120 1163 1175 1234 1246 1262 1290 1309 1331 1389 1421 1427 2819 2866 2912 2936 2939 2970 3012 3032", "poses_and_their_eV_above_it_on_the_structures_mesh": [["O to 1 Ir; C to 1 Ir (×3)", 0.0], ["O to 1 Ir; C to 1 Ir (×3)", 0.1], ["O to 2 Ir; C to 1 Ir (×3)", 0.34]], "structure_Å": "O1 0.00 0.00 1.33; C2 0.75 0.82 2.22; H3 0.43 0.49 3.24; C4 2.23 0.56 2.07; H5 2.54 -0.46 2.29; C6 3.20 1.61 2.14; H7 4.24 1.32 2.33; C8 2.85 3.02 2.56; H9 3.11 3.74 1.77; H10 3.48 3.28 3.43; C11 1.37 3.16 2.94; H12 1.24 2.82 3.99; H13 1.06 4.21 2.92; C14 0.44 2.32 2.07; H15 -0.61 2.49 2.34; Ir(s) 0.33 0.27 -0.62; Ir(s) 2.81 1.08 0.07; Ir(s) 0.62 2.86 0.05"}, "run_times": ["a search for a fragment's poses with the learned potential PET-MAD (87 atoms): 590 s on 16 vCPUs (AMD EPYC).", "relaxations with a learned potential, and not DFT (87 atoms): 22 s on one shared H100.", "rev-vdW-DF2 relaxation of a slab, 4 runs (72 to 87 atoms): 37 to 598 s each on 16 vCPUs (AMD EPYC, Intel Xeon).", "rev-vdW-DF2 single point on a slab, with a search for lower electronic states, 3 runs (72 to 87 atoms): 23 to 342 s each on 16 vCPUs (AMD EPYC).", "r²SCAN+rVV10 single point on a slab, with a search for lower electronic states, 2 runs (72 to 87 atoms): 120 to 246 s each on 16 vCPUs (AMD EPYC).", "optB88-vdW single point on a slab, with a search for lower electronic states, 2 runs (72 to 87 atoms): 48 to 82 s each on 16 vCPUs (AMD EPYC).", "RPBE single point on a slab, with a search for lower electronic states, 2 runs (72 to 87 atoms): 37 to 131 s each on 16 vCPUs (AMD EPYC, Intel Xeon).", "rev-vdW-DF2 force constants of an adsorbate by finite differences in the DFT code, 3 runs (87 atoms): 475 to 684 s each on 16 vCPUs (AMD EPYC)."]}